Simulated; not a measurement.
{"formula": "C12H13N5O2", "space_group": "P-1", "property": "electric field gradients and quadrupole couplings", "method": {"name": "r²SCAN+rVV10", "program": "dft", "known_error": "In our tests on 74 crystals, 83 quadrupole couplings of various elements lay typically 10% from the measured ones, and within 25% four times in five, though small ones can be far off."}, "notes": ["The gradients are for atoms at rest. Vzz is the tensor's principal value of largest size. A coupling is the size of eQVzz/h, for the isotope's tabulated quadrupole moment Q (Stone, IAEA, INDC(NDS)-0833, 2021). A site's number counts its element's sites in the structure's order.", "Our tests had no ²H, and no ¹⁴N in a molecule. Where water or a CH₃, NH₃ or NH₄ group turns, a measured coupling is an average, and can be far smaller."], "caution": "Some of these results are doubtful; see the notes after them.", "structure": {"cell": {"a": 6.826, "b": 7.412, "c": 12.147, "alpha": 104.84, "beta": 93.66, "gamma": 103.17}, "sites": [["C", "2i", 0.0502, 0.2035, 0.3271], ["C", "2i", 0.0746, 0.1507, 0.6429], ["C", "2i", 0.125, 0.8522, 0.6178], ["C", "2i", 0.1286, 0.3239, 0.9663], ["C", "2i", 0.1519, 0.052, 0.286], ["C", "2i", 0.2541, 0.0214, 0.9089], ["C", "2i", 0.2775, 0.2165, 0.9157], ["C", "2i", 0.3934, 0.7691, 0.5201], ["C", "2i", 0.392, 0.9231, 0.8617], ["C", "2i", 0.4143, 0.7872, 0.1745], ["C", "2i", 0.4408, 0.9823, 0.1811], ["C", "2i", 0.4455, 0.3083, 0.8733], ["H", "2i", -0.0276, 0.2378, 0.9383], ["H", "2i", 0.0573, 0.4277, 0.6477], ["H", "2i", 0.1435, 0.4565, 0.9406], ["H", "2i", 0.1529, 0.3647, 0.0603], ["H", "2i", 0.1245, 0.9445, 0.9402], ["H", "2i", 0.2627, 0.3508, 0.5884], ["H", "2i", 0.289, 0.7115, 0.2084], ["H", "2i", 0.3397, 0.2356, 0.2263], ["H", "2i", 0.3385, 0.7763, 0.4355], ["H", "2i", 0.3703, 0.7713, 0.8569], ["H", "2i", 0.4668, 0.6512, 0.5118], ["H", "2i", 0.4674, 0.4593, 0.8764], ["H", "2i", 0.4968, 0.9054, 0.5683], ["O", "2i", 0.2247, 0.719, 0.5817], ["O", "2i", 0.2553, 0.4365, 0.2701], ["N", "2i", 0.0906, 0.8798, 0.3037], ["N", "2i", 0.0994, 0.3842, 0.318], ["N", "2i", 0.1374, 0.3245, 0.6268], ["N", "2i", 0.1863, 0.0229, 0.6025], ["N", "2i", 0.3104, 0.0937, 0.2286]], "relaxed_in": "r²SCAN+rVV10", "starting_structure": "a measured one from the Crystallography Open Database"}, "values": {"sites": {"C1": {"Vzz_1e21_V_per_m2": 0.49, "asymmetry": 0.46}, "C2": {"Vzz_1e21_V_per_m2": 2.92, "asymmetry": 0.18}, "C3": {"Vzz_1e21_V_per_m2": -3.16, "asymmetry": 0.75}, "C4": {"Vzz_1e21_V_per_m2": 0.66, "asymmetry": 0.11}, "C5": {"Vzz_1e21_V_per_m2": 2.43, "asymmetry": 0.56}, "C6": {"Vzz_1e21_V_per_m2": 2.54, "asymmetry": 0.2}, "C7": {"Vzz_1e21_V_per_m2": 2.9, "asymmetry": 0.29}, "C8": {"Vzz_1e21_V_per_m2": 5.12, "asymmetry": 0.14}, "C9": {"Vzz_1e21_V_per_m2": 2.23, "asymmetry": 0.42}, "C10": {"Vzz_1e21_V_per_m2": 3.07, "asymmetry": 0.47}, "C11": {"Vzz_1e21_V_per_m2": -3.0, "asymmetry": 0.16}, "C12": {"Vzz_1e21_V_per_m2": 2.79, "asymmetry": 0.22}, "H1": {"Vzz_1e21_V_per_m2": 2.81, "asymmetry": 0.03, "isotope": "2H", "quadrupole_coupling_size_MHz": 0.194, "highest_NQR_line_MHz": 0.147}, "H2": {"Vzz_1e21_V_per_m2": 2.79, "asymmetry": 0.18, "isotope": "2H", "quadrupole_coupling_size_MHz": 0.192, "highest_NQR_line_MHz": 0.153}, "H3": {"Vzz_1e21_V_per_m2": 2.83, "asymmetry": 0.05, "isotope": "2H", "quadrupole_coupling_size_MHz": 0.195, "highest_NQR_line_MHz": 0.149}, "H4": {"Vzz_1e21_V_per_m2": 2.71, "asymmetry": 0.02, "isotope": "2H", "quadrupole_coupling_size_MHz": 0.187, "highest_NQR_line_MHz": 0.141}, "H5": {"Vzz_1e21_V_per_m2": 2.89, "asymmetry": 0.07, "isotope": "2H", "quadrupole_coupling_size_MHz": 0.199, "highest_NQR_line_MHz": 0.153}, "H6": {"Vzz_1e21_V_per_m2": 3.88, "asymmetry": 0.14, "isotope": "2H", "quadrupole_coupling_size_MHz": 0.268, "highest_NQR_line_MHz": 0.211}, "H7": {"Vzz_1e21_V_per_m2": 2.82, "asymmetry": 0.04, "isotope": "2H", "quadrupole_coupling_size_MHz": 0.195, "highest_NQR_line_MHz": 0.148}, "H8": {"Vzz_1e21_V_per_m2": 2.62, "asymmetry": 0.21, "isotope": "2H", "quadrupole_coupling_size_MHz": 0.181, "highest_NQR_line_MHz": 0.145}, "H9": {"Vzz_1e21_V_per_m2": 2.65, "asymmetry": 0.1, "isotope": "2H", "quadrupole_coupling_size_MHz": 0.183, "highest_NQR_line_MHz": 0.142}, "H10": {"Vzz_1e21_V_per_m2": 2.87, "asymmetry": 0.09, "isotope": "2H", "quadrupole_coupling_size_MHz": 0.198, "highest_NQR_line_MHz": 0.153}, "H11": {"Vzz_1e21_V_per_m2": 2.84, "asymmetry": 0.12, "isotope": "2H", "quadrupole_coupling_size_MHz": 0.196, "highest_NQR_line_MHz": 0.153}, "H12": {"Vzz_1e21_V_per_m2": 2.9, "asymmetry": 0.06, "isotope": "2H", "quadrupole_coupling_size_MHz": 0.2, "highest_NQR_line_MHz": 0.153}, "H13": {"Vzz_1e21_V_per_m2": 2.77, "asymmetry": 0.08, "isotope": "2H", "quadrupole_coupling_size_MHz": 0.191, "highest_NQR_line_MHz": 0.147}, "O1": {"Vzz_1e21_V_per_m2": 16.5, "asymmetry": 0.42, "isotope": "17O", "quadrupole_coupling_size_MHz": 10.2, "highest_NQR_line_MHz": 2.97}, "O2": {"Vzz_1e21_V_per_m2": -22.4, "asymmetry": 0.6, "isotope": "17O", "quadrupole_coupling_size_MHz": 13.9, "highest_NQR_line_MHz": 3.92}, "N1": {"Vzz_1e21_V_per_m2": -7.19, "asymmetry": 0.62, "Vzz_axis": "at 57° to its shortest bond (to C)", "isotope": "14N", "quadrupole_coupling_size_MHz": 3.55, "highest_NQR_line_MHz": 3.21}, "N2": {"Vzz_1e21_V_per_m2": -12.1, "asymmetry": 0.21, "Vzz_axis": "at 70° to its shortest bond (to O)", "isotope": "14N", "quadrupole_coupling_size_MHz": 5.96, "highest_NQR_line_MHz": 4.78}, "N3": {"Vzz_1e21_V_per_m2": -6.34, "asymmetry": 0.43, "Vzz_axis": "at 88° to the line to its nearest atom, an H", "isotope": "14N", "quadrupole_coupling_size_MHz": 3.13, "highest_NQR_line_MHz": 2.69}, "N4": {"Vzz_1e21_V_per_m2": -7.0, "asymmetry": 0.51, "Vzz_axis": "at 54° to its shortest bond (to C)", "isotope": "14N", "quadrupole_coupling_size_MHz": 3.46, "highest_NQR_line_MHz": 3.04}, "N5": {"Vzz_1e21_V_per_m2": -4.94, "asymmetry": 0.91, "Vzz_axis": "at 87° to the line to its nearest atom, an H", "isotope": "14N", "quadrupole_coupling_size_MHz": 2.44, "highest_NQR_line_MHz": 2.39}}}, "ground_state": {"method": "r²SCAN+rVV10", "program": "dft", "energy_above_hull_meV_per_atom": 247, "magnetic_order": "none"}, "notes_on_the_results": {"notes": ["By Löwdin's projections, N1's p orbital along the axis of Vzz holds 1.58 electrons, and the two across it 1.22 each on average; N2's p orbital along the axis of Vzz holds 1.53 electrons, and the two across it 1.00 each on average; N4's p orbital along the axis of Vzz holds 1.58 electrons, and the two across it 1.21 each on average. These counts move charge from anions to cations, so they compare only between sites with like neighbours, and to about 0.03 electron. In our tests such counts followed large changes of a gradient, but not always those of about 10%.", "Where the asymmetry is near 1, Vzz's sign and axis say little.", "The remaining notes are on the crystal's structure and ground state.", "In our tests on crystals of molecules, so narrow a gap in r²SCAN+rVV10 was typically 25 to 40% narrower than HSE06's, which may itself be too narrow."]}, "run_times": {"this_property": ["r²SCAN+rVV10 single point with electric field gradients (64 atoms, 90 k-points): 26 s on 16 vCPUs (AMD EPYC).", "r²SCAN+rVV10 single point (64 atoms, 90 k-points): 46 s on 16 vCPUs (AMD EPYC).", "Together these used 19 vCPU-minutes."]}}